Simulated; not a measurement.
{"formula": "LaCuGa2Al", "space_group": "I-4m2", "property": "orbital make-up of the electronic states", "method": {"name": "r²SCAN, with Löwdin's projections of the states", "program": "our DFT code", "known_error": "In our tests on 61 crystals, our DFT code and VASP agreed within 0.05 eV on a centre and 1 point on a share nine times in ten, but another choice of orbitals often changes a share by 10 to 60% of itself, and typically moves a centre by 0.1 eV, or by 0.3 for an early metal's d and 0.7 for a metal's p."}, "notes": ["Our DFT code projects the states on free atoms' orbitals, made orthogonal by Löwdin's method, and our own script averages over energy, so counts and shares are approximate.", "A shell's centre is the mean energy of the middle 80% of its filled states, over all its element's atoms, and its marks are the means around their 10% and 90% points. Its count includes its share of the bonds, so a formally empty shell has one too.", "Energies are from the Fermi level, and states are counted down to −12 eV, or −17 for La 5d, Ga 4s, Ga 4p and Al 3p. A shell may have gaps between its marks, so its centre is a mean and needn't be a level. Weight in a distant band can pull a mark far out, and the centre too.", "Densities of states are of both spins, and are converged to about 5%, except beside narrow peaks and in dips. Those at the Fermi level are averaged over about 0.1 eV, so beside a steep edge they take in its tail.", "The rest of the states lies in shells that aren't named, such as most elements' outer s, or in no orbital, as between the atoms. Most metals' empty p shells aren't projected on, so their neighbours' counts and shares take in part of that weight.", "The d shell of La is wide enough to take in part of the neighbours' states, so its weight in the filled states and at the Fermi level can be too high.", "The f shell of La is empty in the free atom, so its count is mixed in from other states, and its weight in the filled states and at the Fermi level depends much on the projection."], "structure": {"cell": {"a": 4.213, "c": 10.788}, "sites": [["La", "2a", 0, 0, 0], ["Cu", "2c", 0, 0.5, 0.25], ["Ga", "4e", 0, 0, 0.3822], ["Al", "2d", 0, 0.5, 0.75]], "relaxed_in": "r²SCAN", "starting_structure": "a calculated one from the Alexandria database"}, "values": {"filled_shells": {"La 5d": {"electrons_per_atom": 2.2, "centre_eV": -2.28, "lower_mark_eV": -7.0, "upper_mark_eV": -0.4}, "La 4f": {"electrons_per_atom": 0.1, "centre_eV": -1.71, "lower_mark_eV": -4.8, "upper_mark_eV": -0.2}, "Cu 3d": {"electrons_per_atom": 9.7, "centre_eV": -3.12, "lower_mark_eV": -3.7, "upper_mark_eV": -2.2}, "Ga 4s": {"electrons_per_atom": 1.0, "centre_eV": -6.89, "lower_mark_eV": -8.9, "upper_mark_eV": -2.6}, "Ga 4p": {"electrons_per_atom": 2.4, "centre_eV": -2.72, "lower_mark_eV": -6.6, "upper_mark_eV": -0.7}, "Al 3p": {"electrons_per_atom": 2.1, "centre_eV": -3.55, "lower_mark_eV": -7.8, "upper_mark_eV": -0.9}}, "states_at_the_fermi_level_per_eV_per_atom": 0.27, "mean_states_per_eV_per_atom_in_ranges_from_the_fermi_level": {"−1.5 to 0 eV": 0.5, "−0.3 to 0 eV": 0.31, "0 to 0.3 eV": 0.21, "0 to 1.5 eV": 0.34}, "shares_at_the_fermi_level_percent": {"La 5d": 36, "Ga 4p": 35, "Al 3p": 9, "Cu 3d": 6, "La 4f": 5, "Ga 4s": 2, "the rest": 7}, "states_at_the_fermi_level_per_eV_per_atom_of_its_element": {"La 5d": 0.49, "La 4f": 0.062, "Cu 3d": 0.081, "Ga 4s": 0.015, "Ga 4p": 0.24, "Al 3p": 0.13}}, "ground_state": {"method": "r²SCAN", "program": "our DFT code", "energy_above_hull_meV_per_atom": 20, "magnetic_order": "none"}, "notes_on_the_results": {"notes": ["Within 1.5 eV of the Fermi level the density of states, per eV and atom and averaged over about 0.1 eV, is highest (0.82) at −1.10 eV. Within 1.5 eV of the Fermi level it is lowest (0.18) at +0.25 eV."]}, "run_times": {"this_property": ["Our DFT code, r²SCAN single point with density of states (5 atoms, 9×9×9 k-mesh, 17×17×17 k-mesh for the density of states): 52 s on 4 vCPUs (AMD EPYC)."]}}